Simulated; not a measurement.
{"formula": "KNbO3", "space_group": "Pm-3m", "property": "relaxed structure and ground state", "method": {"name": "B3LYP", "program": "dft", "in_general": "The crystal is relaxed with density functional theory in a plane-wave PAW code, using B3LYP, a hybrid functional that was fitted to molecules, with a fifth of exact exchange, with spin. DFT starts from a learned potential's guess (PET-MAD or PET-OMat) where that lies near the starting structure, and from the starting structure too where the guess goes far. A few collinear magnetic orders are tried wherever a moment survives, and the relaxation keeps the starting symmetry unless such an order lowers it. All this is at 0 K, for perfectly ordered crystals, without zero-point energy, spin–orbit coupling, a Hubbard U or long-range dispersion forces. Here r²SCAN relaxes each crystal first and searches its magnetic orders. B3LYP then relaxes it again on a coarser k-mesh, and its energy is corrected to the usual mesh by the change that r²SCAN shows between the two. In HSE06, where we tested it, that leaves an error of about 2 meV per atom in an insulator, and up to 20 in a metal. Where both functionals give a crystal no moments and a gap of over 0.15 eV, and r²SCAN shows that the coarser mesh displaces its structure, that is corrected in the same way."}, "values": {"volume_Å3_per_atom": 12.94, "density_g_per_cm3": 4.62, "formation_energy_eV_per_atom": -2.759, "band_gap_eV": 3.17, "least_direct_gap_eV": 3.85, "magnetic_order": "none"}, "structure": {"cell": {"a": 4.014}, "sites": [["K", "1a", 0, 0, 0], ["Nb", "1b", 0.5, 0.5, 0.5], ["O", "3c", 0, 0.5, 0.5]], "relaxed_in": "B3LYP", "starting_structure": "a calculated one from the Materials Project", "before_relaxation": {"space_group": "Pm-3m", "cell": {"a": 4.09}, "sites": [["K", "1a", 0, 0, 0], ["Nb", "1b", 0.5, 0.5, 0.5], ["O", "3c", 0, 0.5, 0.5]]}}, "measured": ["Measured at an unlisted temperature, in space group Amm2: a = 3.971 Å, b = 5.697 Å and c = 5.720 Å (Katz and Megaw, Acta Crystallographica, 1967; COD 2310011). The relaxed volume is the same. The relaxed crystal is more symmetric than the measured one: its cell's shape differs by strains of up to 1.1%, and its atoms are displaced by up to 0.12 Å."], "notes_on_the_results": {"notes": ["Relaxed KNbO₃: space group Pm-3m, 5 atoms in the primitive cell, 12.94 Å³ per atom, 4.62 g/cm³", "Neighbours: K has 12 O at 2.84 Å [KO₁₂ cuboctahedron]. Nb has 6 O at 2.01 Å [NbO₆ octahedron]. O has 2 Nb at 2.01 Å (180° apart) and 4 K at 2.84 Å. The shortest K–Nb distance is 3.48 Å.", "Formation energy: −2.759 eV per atom, from bcc K (space group Im-3m), bcc Nb (space group Im-3m) and O₂ molecules.", "Magnetism: no moments.", "r²SCAN had relaxed the crystal to 12.76 Å³ per atom.", "Band gap (B3LYP): 3.17 eV, indirect, from R to Γ. The least direct gap is 3.85 eV, at Γ. On this structure r²SCAN's gap is 1.91 eV, and its least direct gap is 2.60 eV."]}, "run_times": {"this_calculation": ["The learned potential PET-MAD, first guess at the structure, which DFT may not use (5 atoms): 11 s on 4 vCPUs (AMD EPYC).", "r²SCAN single point, 4 runs (5 atoms): from 2 s (686 k-points) to 3 s (9×9×9 k-mesh) on 4 vCPUs, summing to 10 s.", "r²SCAN relaxation (5 atoms, 128 k-points, 4 steps): 3 s on 4 vCPUs (AMD EPYC).", "B3LYP relaxation (5 atoms, 5×5×5 k-mesh, 4 steps): 17 s on 16 vCPUs (AMD EPYC).", "r²SCAN single point with band energies, 2 runs (5 atoms, 128 k-points): 2 s (bands at 45 k-points) and 2 s (bands at 4 k-points) on 4 vCPUs (Intel Xeon).", "B3LYP single point (5 atoms, 128 k-points): 3 s on 16 vCPUs (AMD EPYC).", "Together these used 7.2 vCPU-minutes."]}}